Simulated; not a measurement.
{"formula": "TiNBr", "space_group": "Pmmn", "property": "point defect", "of": {"defect": "Br on N's site"}, "method": {"name": "HSE06 supercell at one k-point, with the atoms held where r²SCAN+rVV10 left them after a search in PBEsol, and corrected for its size", "program": "VASP 6.6.1, with our DFT code for the band gap and the permittivities, and pydefect 0.10.1 for the correction"}, "notes": ["Charges from +2 to 0 were calculated, in a supercell of 48 atoms whose images lie 10.3 Å apart. There, at one mean-value k-point, away from Γ, VASP relaxed nine defect structures with PBEsol, and then, with r²SCAN+rVV10, the best at each charge that the defect held. A relaxation stops, often at its first step in the second functional, once it is predicted to gain under 4 meV more in the first or 8 meV in the second, and that gain is counted. One that runs out of steps may have up to 50 meV left. The size correction (after Kumagai and Oba) uses a static permittivity of 5 to 78 by axis.", "Only the nearest neighbours are listed, so longer bonds may be left out.", "A shallow level's depth isn't the hybrid's own, since the model takes its mass and permittivity from the study in r²SCAN."], "caution": "Some of these results are doubtful; see the notes after them.", "values": {"host_band_gap_eV": 1.6, "stable_charges": [2, 1, 0], "further_charges_may_be_stable": true, "transition_levels": [{"charges": "+2/+1", "above_valence_band_eV": 1.56, "below_conduction_band_eV": 0.04, "kind": "shallow donor"}, {"charges": "+1/0", "above_valence_band_eV": 1.59, "below_conduction_band_eV": 0.01, "kind": "shallow donor"}]}, "structure": {"origin_choice": 2, "cell": {"a": 3.354, "b": 3.913, "c": 8.333}, "sites": [["Ti", "2a", 0.25, 0.25, 0.0903], ["N", "2b", 0.25, 0.75, 0.041], ["Br", "2b", 0.25, 0.75, 0.6718]], "relaxed_in": "r²SCAN+rVV10", "starting_structure": "a measured one from the Crystallography Open Database"}, "ground_state": {"method": "r²SCAN+rVV10", "program": "our DFT code", "energy_above_hull_meV_per_atom": 0, "magnetic_order": "none"}, "notes_on_the_results": {"notes": ["VASP then ran HSE06 on two of the defect's structures and on the perfect cell, with the atoms held. Those are the states that were stable in r²SCAN or might become so, and the hybrid hasn't tested any other charge. The valence-band top is the perfect cell's highest level, moved by r²SCAN's step from its k-point to the true top, and the gap of 1.6 eV is HSE06's by our DFT code.", "As the Fermi level rises through the gap, the defect's charge goes from +2 to +1, then 0. (+2/+1) is shallow: no deeper state of its electron was found, and a hydrogen-like model with a calculated band mass of 0.4 free-electron masses binds it by roughly 0.04 eV. (+1/0) is shallow: no deeper state of its electron was found, and a hydrogen-like model with a calculated band mass of 0.4 free-electron masses binds it by roughly 0.01 eV. No negative state was found to be stable in the gap.", "Counting from the valence-band top, the study from r²SCAN+rVV10's energies, in the same gap, has (+2/+1) shallow, about 0.04 eV from the conduction-band bottom by a hydrogen-like model; (+1/0) shallow, about 0.01 eV from the conduction-band bottom by a hydrogen-like model.", "At a charge of +2, it has 2 Ti at 2.47 Å, where N had 4 Ti at 2.00 Å (of which 2 Ti are now 3.18 Å away), and lies 1.5 Å off the site.", "In HSE06 some of the charge is in a band at a charge of +1, so that state is left out.", "No run was made at a negative charge, since the search stops where PBEsol shows no level of the defect's own for more electrons, so such a state isn't ruled out.", "These further numbers aren't settled. A state at a charge of +1 isn't counted, since some of the charge is in a band. If it is counted, then by HSE06's own states, at +2 and +1, (+2/+1) lies 0.03 eV inside the conduction band. The energy of so spread an electron depends on the cell. At its one k-point, the perfect crystal's lowest empty level lies 0.44 eV above the conduction-band bottom, and the electron gains up to 0.15 eV by exchange with itself.", "The remaining notes are on the crystal's structure and ground state.", "At its size, the gap in r²SCAN+rVV10 is typically 20 to 40% too narrow, by our tests, and can be under half the real one."], "on_the_method": {"known_error": "This sort of defect wasn't checked systematically, but donors' levels deeper than 0.1 eV were 0.3 eV from measured ones on average, and anion vacancies' 0.5 eV."}}, "run_times": {"this_property": ["Our DFT code, r²SCAN single point, 2 runs (6 atoms): 5 s (336 k-points) and 7 s (80 k-points) on 4 vCPUs.", "Our DFT code, r²SCAN single point with band energies, 2 runs (6 atoms, 210 k-points): 4 s (bands at 12 k-points) and 13 s (bands at 219 k-points) on 4 vCPUs.", "Our DFT code, HSE06 single point (6 atoms, 128 k-points): 12 s on 16 vCPUs (Intel Xeon).", "Our DFT code, r²SCAN single point with band energies (6 atoms, 216 k-points, bands at 4 k-points): 7 s on 4 vCPUs (Intel Xeon).", "Our DFT code, r²SCAN DFPT Γ-point phonons, permittivity and Born charges with their ground state (6 atoms, 210 k-points, 1,666-point k-mesh for the density and further k-points of its own for the field's response): 2.3 min on 16 vCPUs (Intel Xeon).", "pydefect, finite-size charge corrections, 8 runs: 2 to 3 s each on 4 vCPUs, summing to 18 s.", "Its runs, timed or not, include those on the perfect crystal, and the semilocal search for the defect's structures."]}}